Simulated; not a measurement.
{"formula": "MgTi2O2(PO4)2", "space_group": "P2_1/c", "property": "phonon spectrum", "method": {"name": "harmonic phonons by finite displacements in r²SCAN", "program": "The DFT code for the forces and phonopy 4.13 for the interpolation, with our own scripts for the force constants and sums", "known_error": "In our tests of r²SCAN on insulators without moments, the highest optical frequency at Γ, without any longitudinal shift, was typically 1.3% from the measured one (91 crystals) and the entropy at 298 K 1.2% (62), with nine in ten within about 6 and 4%, but one soft polar mode was 30% too low."}, "notes": ["The force constants are from frozen waves at 8 distinct wavevectors, on a superlattice that is at least 14 Å across.", "The LO–TO splitting is from Born charges and ε∞ found by perturbation theory with r²SCAN.", "The optical frequencies at Γ are without the shift of the longitudinal modes.", "The sums over the modes are given whether or not the crystal survives to each temperature, and leave out anharmonicity and thermal expansion.", "An instability between the calculated wavevectors could be missed, as could a weak one to a uniform strain.", "The Debye temperature is that of a Debye spectrum with the same mean frequency, and can lie far from the usual one, which rests on the sound waves.", "The dispersion's lines are in the reciprocal axes of the conventional cell, and run from Γ up to the wave that doubles the primitive cell. A point with * is interpolated, which is least sure for the lowest branches, and can make a real mode imaginary. At ζ = 0 the longitudinal modes have their shift for that direction.", "Wavevectors q are in the reciprocal axes of the conventional cell.", "The remaining notes are on the crystal's structure and ground state.", "In a wide-gap oxide of Ti, V, Nb, Ta, Mo or W, the gap in r²SCAN is typically 0 to 15% below the measured edge of absorption, by our tests."], "values": {"has_imaginary_modes": false, "highest_frequency_cm-1": 1219, "optical_frequencies_at_gamma_cm-1": [111, 128, 129, 144, 150, 153, 154, 154, 174, 187, 189, 196, 211, 216, 223, 226, 232, 237, 248, 249, 253, 265, 273, 273, 275, 284, 289, 298, 314, 326, 327, 328, 330, 345, 346, 347, 357, 361, 361, 375, 375, 381, 385, 396, 398, 402, 402, 414, 429, 440, 448, 463, 474, 482, 497, 550, 576, 581, 589, 608, 616, 620, 621, 629, 632, 637, 639, 697, 698, 848, 851, 990, 993, 1000, 1002, 1009, 1018, 1040, 1043, 1051, 1052, 1057, 1072, 1076, 1133, 1141, 1161], "highest_longitudinal_frequency_at_gamma_cm-1": 1219, "frequencies_at_zone_boundary_cm-1": {"q = (1/2, 0, 0)": [80, 89, 116, 128, 131, 148, 150, 161, 162, 163, 166, 169, 187, 193, 194, 205, 207, 209, 217, 221, 221, 229, 235, 247, 255, 260, 279, 291, 297, 304, 306, 308, 322, 330, 330, 337, 338, 340, 341, 348, 360, 364, 366, 387, 390, 391, 397, 414, 416, 419, 421, 434, 444, 452, 471, 472, 483, 486, 555, 561, 586, 605, 615, 621, 622, 625, 628, 630, 638, 648, 703, 708, 853, 858, 990, 993, 1002, 1010, 1017, 1028, 1035, 1043, 1056, 1057, 1060, 1065, 1121, 1123, 1171, 1216], "q = (0, 1/2, 1/2)": [89, 89, 106, 106, 130, 130, 134, 134, 149, 149, 167, 167, 188, 188, 202, 202, 204, 204, 228, 228, 233, 233, 258, 258, 264, 264, 290, 290, 294, 294, 306, 306, 317, 317, 338, 338, 347, 347, 353, 353, 365, 365, 369, 369, 387, 387, 388, 388, 409, 409, 417, 417, 455, 455, 473, 473, 484, 484, 555, 555, 593, 593, 617, 617, 627, 627, 637, 637, 648, 648, 793, 793, 813, 813, 999, 999, 1006, 1006, 1030, 1030, 1031, 1031, 1050, 1050, 1066, 1066, 1106, 1106, 1186, 1186], "q = (1/2, 1/2, 0)": [91, 91, 104, 104, 116, 116, 139, 139, 158, 158, 162, 162, 180, 180, 203, 203, 211, 211, 230, 230, 248, 248, 258, 258, 264, 264, 282, 282, 304, 304, 311, 311, 318, 318, 332, 332, 335, 335, 339, 339, 361, 361, 372, 372, 379, 379, 387, 387, 415, 415, 438, 438, 454, 454, 482, 482, 493, 493, 560, 560, 582, 582, 610, 610, 628, 628, 631, 631, 649, 649, 704, 704, 857, 857, 1002, 1002, 1007, 1007, 1021, 1021, 1039, 1039, 1050, 1050, 1070, 1070, 1094, 1094, 1204, 1204], "q = (1/2, 0, 1/2)": [93, 93, 116, 116, 137, 137, 142, 142, 151, 151, 165, 165, 196, 196, 203, 203, 220, 220, 226, 226, 231, 231, 244, 244, 254, 254, 268, 268, 297, 297, 313, 313, 319, 319, 339, 339, 342, 342, 347, 347, 366, 366, 381, 381, 384, 384, 396, 396, 413, 413, 435, 435, 451, 451, 466, 466, 491, 491, 563, 563, 584, 584, 603, 603, 615, 615, 636, 636, 648, 648, 791, 791, 838, 838, 992, 992, 1003, 1003, 1017, 1017, 1049, 1049, 1054, 1054, 1068, 1068, 1136, 1136, 1167, 1167], "q = (0, 1/2, 0)": [94, 94, 99, 99, 126, 126, 140, 140, 156, 156, 177, 177, 186, 186, 189, 189, 211, 211, 222, 222, 236, 236, 248, 248, 264, 264, 273, 273, 289, 289, 312, 312, 322, 322, 336, 336, 340, 340, 359, 359, 361, 361, 372, 372, 391, 391, 393, 393, 412, 412, 442, 442, 442, 442, 488, 488, 502, 502, 566, 566, 579, 579, 611, 611, 620, 620, 633, 633, 649, 649, 697, 697, 850, 850, 999, 999, 1002, 1002, 1024, 1024, 1048, 1048, 1052, 1052, 1071, 1071, 1133, 1133, 1170, 1170], "q = (0, 0, 1/2)": [95, 95, 120, 120, 140, 140, 152, 152, 154, 154, 176, 176, 187, 187, 198, 198, 206, 206, 213, 213, 224, 224, 248, 248, 266, 266, 271, 271, 300, 300, 304, 304, 316, 316, 335, 335, 343, 343, 353, 353, 368, 368, 380, 380, 382, 382, 402, 402, 415, 415, 425, 425, 450, 450, 470, 470, 495, 495, 560, 560, 580, 580, 611, 611, 621, 621, 638, 638, 643, 643, 794, 794, 816, 816, 993, 993, 1008, 1008, 1025, 1025, 1045, 1045, 1054, 1054, 1066, 1066, 1144, 1144, 1154, 1154], "q = (1/2, 1/2, 1/2)": [114, 114, 132, 132, 137, 137, 153, 153, 163, 163, 180, 180, 185, 185, 195, 195, 200, 200, 215, 215, 217, 217, 242, 242, 247, 247, 294, 294, 299, 299, 314, 314, 315, 315, 327, 327, 341, 341, 352, 352, 370, 370, 374, 374, 386, 386, 391, 391, 407, 407, 434, 434, 445, 445, 480, 480, 483, 483, 575, 575, 578, 578, 608, 608, 631, 631, 634, 634, 638, 638, 802, 802, 813, 813, 995, 995, 1001, 1001, 1022, 1022, 1045, 1045, 1055, 1055, 1064, 1064, 1147, 1147, 1156, 1156]}, "dispersion_cm-1": {"(ζ, 0, 0)": {"ζ = 0": [0, 0, 0, 111, 128, 129, 144, 150, 153, 154, 154, 174, 187, 189, 198, 211, 216, 223, 226, 237, 237, 248, 249, 253, 265, 273, 273, 275, 284, 289, 298, 314, 326, 327, 328, 330, 345, 346, 348, 361, 361, 370, 375, 381, 385, 395, 398, 402, 403, 411, 429, 440, 448, 463, 474, 482, 482, 529, 550, 576, 581, 592, 608, 616, 620, 621, 629, 632, 637, 639, 698, 712, 848, 851, 990, 993, 1000, 1007, 1009, 1018, 1043, 1047, 1052, 1057, 1072, 1076, 1133, 1141, 1150, 1218], "ζ = 1/4*": [50, 62, 107, 114, 129, 133, 149, 153, 157, 159, 170, 173, 178, 184, 197, 205, 214, 220, 221, 223, 229, 242, 245, 251, 255, 269, 272, 280, 294, 296, 300, 319, 324, 326, 333, 336, 339, 343, 347, 349, 355, 365, 366, 386, 395, 396, 397, 401, 410, 414, 419, 433, 458, 458, 475, 480, 482, 502, 556, 572, 579, 600, 610, 618, 620, 626, 627, 632, 636, 644, 700, 711, 851, 855, 990, 993, 1004, 1006, 1013, 1020, 1046, 1049, 1050, 1051, 1068, 1068, 1127, 1134, 1162, 1217], "ζ = 1/2": [80, 89, 116, 128, 131, 148, 150, 161, 162, 163, 166, 169, 187, 193, 194, 205, 207, 209, 217, 221, 221, 229, 235, 247, 255, 260, 279, 291, 297, 304, 306, 308, 322, 330, 330, 337, 338, 340, 341, 348, 360, 364, 366, 387, 390, 391, 397, 414, 416, 419, 421, 434, 444, 452, 471, 472, 483, 486, 555, 561, 586, 605, 615, 621, 622, 625, 628, 630, 638, 648, 703, 708, 853, 858, 990, 993, 1002, 1010, 1017, 1028, 1035, 1043, 1056, 1057, 1060, 1065, 1121, 1123, 1171, 1216]}, "(0, ζ, 0)": {"ζ = 0": [0, 0, 0, 111, 128, 129, 146, 150, 153, 154, 154, 176, 187, 189, 196, 211, 216, 223, 226, 232, 237, 248, 249, 253, 268, 273, 273, 275, 284, 289, 298, 314, 327, 327, 328, 333, 345, 346, 347, 357, 361, 363, 375, 375, 381, 385, 396, 398, 402, 414, 429, 438, 448, 462, 465, 482, 497, 525, 565, 576, 581, 589, 608, 616, 620, 623, 629, 632, 639, 640, 697, 698, 848, 853, 990, 1000, 1002, 1005, 1009, 1040, 1043, 1049, 1051, 1057, 1072, 1076, 1133, 1137, 1161, 1175], "ζ = 1/4*": [53, 54, 74, 120, 124, 133, 139, 143, 152, 163, 164, 166, 170, 191, 195, 210, 212, 225, 231, 234, 235, 239, 242, 245, 264, 269, 271, 281, 283, 288, 306, 317, 319, 324, 331, 331, 343, 346, 357, 358, 363, 366, 372, 374, 379, 384, 396, 400, 400, 424, 430, 435, 445, 456, 476, 485, 497, 518, 564, 573, 582, 582, 610, 611, 620, 624, 629, 633, 645, 645, 697, 698, 849, 852, 994, 999, 1002, 1004, 1015, 1034, 1045, 1048, 1052, 1056, 1072, 1074, 1132, 1136, 1164, 1173], "ζ = 1/2": [94, 94, 99, 99, 126, 126, 140, 140, 156, 156, 177, 177, 186, 186, 189, 189, 211, 211, 222, 222, 236, 236, 248, 248, 264, 264, 273, 273, 289, 289, 312, 312, 322, 322, 336, 336, 340, 340, 359, 359, 361, 361, 372, 372, 391, 391, 393, 393, 412, 412, 442, 442, 442, 442, 488, 488, 502, 502, 566, 566, 579, 579, 611, 611, 620, 620, 633, 633, 649, 649, 697, 697, 850, 850, 999, 999, 1002, 1002, 1024, 1024, 1048, 1048, 1052, 1052, 1071, 1071, 1133, 1133, 1170, 1170]}, "(0, 0, ζ)": {"ζ = 0": [0, 0, 0, 111, 128, 129, 144, 150, 153, 154, 154, 174, 187, 189, 196, 211, 216, 223, 226, 237, 242, 248, 249, 261, 265, 273, 273, 275, 284, 289, 300, 314, 326, 327, 330, 335, 345, 346, 349, 361, 361, 371, 375, 381, 385, 394, 398, 402, 403, 403, 428, 429, 440, 448, 463, 474, 482, 511, 550, 576, 581, 594, 612, 616, 620, 621, 629, 632, 637, 639, 698, 785, 848, 851, 990, 993, 1000, 1009, 1018, 1036, 1042, 1043, 1052, 1057, 1072, 1076, 1133, 1141, 1152, 1161], "ζ = 1/4*": [49, 64, 95, 111, 130, 133, 146, 149, 155, 158, 165, 171, 182, 191, 192, 205, 209, 216, 220, 228, 234, 242, 248, 258, 265, 266, 271, 277, 290, 295, 303, 318, 320, 323, 327, 330, 342, 343, 350, 357, 367, 371, 378, 378, 389, 390, 399, 402, 404, 410, 423, 437, 440, 457, 461, 476, 481, 508, 553, 572, 576, 589, 612, 615, 620, 624, 626, 638, 640, 642, 732, 793, 834, 842, 992, 994, 1003, 1008, 1020, 1035, 1044, 1047, 1048, 1055, 1070, 1071, 1138, 1147, 1150, 1157], "ζ = 1/2": [95, 95, 120, 120, 140, 140, 152, 152, 154, 154, 176, 176, 187, 187, 198, 198, 206, 206, 213, 213, 224, 224, 248, 248, 266, 266, 271, 271, 300, 300, 304, 304, 316, 316, 335, 335, 343, 343, 353, 353, 368, 368, 380, 380, 382, 382, 402, 402, 415, 415, 425, 425, 450, 450, 470, 470, 495, 495, 560, 560, 580, 580, 611, 611, 621, 621, 638, 638, 643, 643, 794, 794, 816, 816, 993, 993, 1008, 1008, 1025, 1025, 1045, 1045, 1054, 1054, 1066, 1066, 1144, 1144, 1154, 1154]}}, "density_of_states": {"bin_width_cm-1": 100, "percent_of_modes": [2, 15, 16, 20, 12, 5, 9, 2, 2, 2, 11, 4, 0]}, "mean_frequency_cm-1": 491, "mean_frequency_by_element_cm-1": {"Mg": 325, "Ti": 344, "P": 651, "O": 505}, "debye_temperature_of_the_mean_frequency_K": 942, "widest_gap_cm-1": 131, "branch_groups": [{"branches": 58, "range_cm-1": [0, 536], "kinetic_energy_percent": {"O": 65, "Ti": 18}}, {"branches": 12, "range_cm-1": [550, 652], "kinetic_energy_percent": {"O": 63, "P": 28}}, {"branches": 4, "range_cm-1": [697, 858], "kinetic_energy_percent": {"O": 76, "Ti": 20}}, {"branches": 12, "range_cm-1": [989, 1076], "kinetic_energy_percent": {"O": 73, "P": 26}}, {"branches": 4, "range_cm-1": [1094, 1219], "kinetic_energy_percent": {"O": 67, "P": 31}}], "zero_point_energy_meV_per_atom": 91.4, "vibrational_free_energy_meV_per_atom": {"50 K": 91, "100 K": 90, "200 K": 84, "298 K": 72, "600 K": 4, "1000 K": -138}, "vibrational_entropy_J_per_K_mol_atoms": {"50 K": 0.5, "100 K": 2.8, "200 K": 8.9, "298 K": 14.7, "600 K": 28.1, "1000 K": 39.7}, "isochoric_heat_capacity_J_per_K_mol_atoms": {"50 K": 1.5, "100 K": 5.6, "200 K": 12.3, "298 K": 16.3, "600 K": 21.6, "1000 K": 23.6}, "isochoric_specific_heat_at_298_K_J_per_g_K": 0.714, "mean_on_site_force_constant_N_per_m": {"Mg": 175, "Ti": 446, "P": 1002, "O": 337}, "rms_displacement_along_one_axis_at_298_K_Å": {"Mg": 0.079, "Ti": 0.064, "P": 0.062, "O": 0.087}, "rms_displacement_along_one_axis_at_0_K_Å": {"Mg": 0.051, "Ti": 0.038, "P": 0.038, "O": 0.057}, "rms_displacement_by_axis_at_298_K_Å": {"Mg": {"a": 0.087, "b": 0.073, "c": 0.082}, "Ti": {"a": 0.063, "b": 0.065, "c": 0.064}, "P": {"a": 0.061, "b": 0.06, "c": 0.067}, "O": {"a": 0.09, "b": 0.083, "c": 0.09}}}, "structure": {"cell": {"a": 7.36, "b": 7.404, "c": 7.323, "beta": 119.47}, "sites": [["Mg", "2a", 0, 0, 0], ["Ti", "4e", 0.2665, 0.2225, 0.793], ["P", "4e", 0.2444, 0.6216, 0.9947], ["O", "4e", 0.0593, 0.7481, 0.4134], ["O", "4e", 0.2139, 0.0034, 0.3136], ["O", "4e", 0.2313, 0.1607, 1.0015], ["O", "4e", 0.2592, 0.5083, 0.1768], ["O", "4e", 0.443, 0.7336, 0.0716]], "relaxed_in": "r²SCAN", "starting_structure": "a calculated one from the Materials Project"}, "ground_state": {"method": "r²SCAN", "program": "dft", "energy_above_hull_meV_per_atom": 0, "magnetic_order": "none"}, "notes_on_the_results": {"notes": ["The zone's boundary is listed only where a wave doubles the cell. The softest mode there has 47% of its kinetic energy on O, 28% on Ti and 15% on P, and moves the atoms mostly along c. O moves furthest."]}, "run_times": {"this_property": ["r²SCAN single point (30 atoms, 48 k-points): 39 s on 4 vCPUs (AMD EPYC).", "r²SCAN single point, 214 runs: from 11 s (30 atoms, 48 k-points) to 82 s (60 atoms, 24 k-points) on 16 vCPUs, summing to 98 min.", "r²SCAN DFPT permittivity and Born charges with their ground state (30 atoms, 36 k-points, further k-points of its own for the field's response): 22 s on 16 vCPUs (AMD EPYC).", "phonopy, phonon spectrum and thermal properties from given force constants (30 atoms): 13 s on 4 vCPUs (AMD EPYC).", "phonopy, phonon density of states from given force constants (30 atoms): 6 s on 4 vCPUs (AMD EPYC).", "phonopy, phonon dispersion from given force constants (30 atoms): 2 s on 4 vCPUs (AMD EPYC).", "Together these used 26 vCPU-hours."]}}